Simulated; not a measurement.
{"formula": "BaMgIn2Ga", "space_group": "I-4m2", "property": "plasma frequency and Fermi velocity", "method": {"name": "r²SCAN", "program": "The DFT code and BoltzTraP2 26.3.1", "known_error": "In our tests on 28 metals, its plasma frequencies missed the measured ones by 13% in the median and were mostly too high, most of all in the magnets Fe and FeSn, at 1.7 and 2.6 times the measured."}, "notes": ["BoltzTraP2 interpolated the bands from 153 irreducible k-points. The sums over the Fermi surface are at 300 K, without spin–orbit coupling. The plasma frequency is Drude's, unscreened. All electrons are taken to have one mean free path λ, which isn't calculated. Correlations that make electrons heavier are left out."], "structure": {"cell": {"a": 4.745, "c": 12.355}, "sites": [["Ba", "2a", 0, 0, 0], ["Mg", "2c", 0, 0.5, 0.25], ["In", "4e", 0, 0, 0.3823], ["Ga", "2d", 0, 0.5, 0.75]], "relaxed_in": "r²SCAN", "starting_structure": "a calculated one from the Alexandria database"}, "values": {"plasma_frequency_eV": 3.88, "rms_fermi_velocity_1e5_m_per_s": 6.69, "resistivity_times_mean_free_path_1e-16_ohm_m2": 24.2, "lowest_plasma_frequency_eV": 2.7, "highest_plasma_frequency_eV": 4.35, "resistivity_times_mean_free_path_along_best_axis_1e-16_ohm_m2": 20.3, "resistivity_times_mean_free_path_along_worst_axis_1e-16_ohm_m2": 39.6}, "ground_state": {"method": "r²SCAN", "program": "dft", "energy_above_hull_meV_per_atom": 56, "magnetic_order": "none"}, "notes_on_the_results": {"notes": ["The plasma frequency is 4.35 eV in the ab plane and 2.70 along c, with a root mean square of 3.88. On their own k-mesh, these sums have 0.36 states per eV and atom at the Fermi level.", "The resistivity times λ is 20.3 × 10⁻¹⁶ Ω m² in the ab plane and 39.6 along c, with a harmonic mean of 24.2."]}, "run_times": {"this_property": ["r²SCAN single point with band energies, 2 runs (5 atoms, 400 k-points): 14 s (bands at 60 k-points) and 24 s (bands at 153 k-points) on 4 vCPUs (AMD EPYC).", "r²SCAN single point with band energies (5 atoms, 400 k-points, bands at 320 k-points): 9 s on 16 vCPUs (AMD EPYC).", "BoltzTraP2, band interpolation and Boltzmann transport, 2 runs (5 atoms, 4 bands): 7 s (60 irreducible k-points) and 8 s (153 irreducible k-points) on 4 vCPUs (AMD EPYC).", "Together these used 5.9 vCPU-minutes."]}}